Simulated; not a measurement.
{"formula": "Ti2AlC", "space_group": "P6_3/mmc", "property": "dilute substitutional solute", "of": {"solute": "Bi"}, "method": {"name": "r²SCAN supercell, relaxed in a fixed cell and corrected for its strain", "program": "dft", "known_error": "In pure non-magnetic metals, plain r²SCAN missed 22 measured heats of solution by 0.13 eV on average and up to 0.5, 32 changes of volume by 0.6 Å³ and up to 3.8, with transition metals' the worst, and 18 bindings with a vacancy by 0.07 eV and up to 0.2, and all three heats at saturation were 0.3 to 0.7 eV too high; no compound was checked."}, "notes": ["One atom of Bi took the place of one of Al or Ti or C in a supercell of 96 atoms that repeats every 10.6 Å, and the atoms were relaxed in the fixed cell. Each of three unlike sites was calculated."], "structure": {"cell": {"a": 3.055, "c": 13.717}, "sites": [["Ti", "4f", "1/3", "2/3", 0.5834], ["Al", "2c", "1/3", "2/3", 0.25], ["C", "2a", 0, 0, 0]], "relaxed_in": "r²SCAN", "starting_structure": "a calculated one from the Materials Project"}, "values": {"replaces": "Al", "heat_of_solution_from_its_element_eV": -0.91, "chemical_potential_of_the_replaced_atom_for_that_heat_from_its_element_eV": -0.83, "heat_of_solution_at_saturation_eV": -0.55, "change_of_volume_Å3_per_solute_atom": 3.8, "strongest_binding_with_a_neighbouring_vacancy_that_is_not_rare_at_that_chemical_potential_eV": -0.09, "that_vacancy_is_of": "C"}, "ground_state": {"method": "r²SCAN", "program": "dft", "energy_above_hull_meV_per_atom": 0, "magnetic_order": "none"}, "notes_on_the_results": {"notes": ["Its heat of solution on Al is −0.91 eV, counted from rhombohedral Bi (space group R-3m), so dissolving it gives off heat. That is for the growth of the host that favours the solute most, with a chemical potential, counted from the element at 0 K, of −0.83 eV for Al, in equilibrium with solid Ti₃C₂ from Alexandria and solid Ti₃AlC from the Materials Project. The heat would be 4.39 eV on Ti and 6.27 eV on C, in the growth that favours each. So those differences needn't be site preferences. The Bi prefers the site of Al to that of Ti by 5.80 eV where the host is grown poorest in Al, the site of Al to that of Ti by 4.84 eV where it is poorest in Ti, and the site of Al to that of Ti by 5.70 eV where it is poorest in C. At saturation the heat on Al is −0.55 eV, with chemical potentials, counted from the elements at 0 K, of 0.00 eV for Bi and −0.47 eV for Al, in equilibrium with solid Ti₂CBi (structure by analogy). That heat depends on how stable solid Ti₂CBi really is, for which only a predicted structure was used. With little or no cost even then, it may dissolve far beyond the dilute limit, or form a compound that isn't listed.", "With the Bi on Al, relaxing moves the nearest atoms: 6 Ti by 0.03 Å outwards; 6 Al by 0.15 Å outwards. The Bi stays on the site, and as nearest neighbours has 6 Ti at 2.92 Å and 6 Al at 3.20 Å. By the cell's stress and the host's bulk modulus, each atom of Bi would swell the crystal by 3.8 Å³, or 28% of a mean atom's volume. This state has no moments, and no run started with one on the solute.", "On Ti the Bi would change the volume by +7.4 Å³, ends 0.86 Å off the site, and has 3 C at 2.79 Å, 3 Al at 2.80 Å and 6 Ti at 3.18 Å. On C it would change the volume by +24.0 Å³, and has 6 Ti at 2.48 Å.", "Its binding energy with a vacancy of C at 3.86 Å is −0.09 eV, so they repel. There the Bi, which is on Al, hardly moves towards the empty site or away. With other neighbours it is 0.53 eV for Ti at 2.89 Å and 0.28 eV for Al at 3.06 Å. Each is counted from the solute and the vacancy in cells of their own, with every cell corrected for its strain. A lone vacancy takes 1.30 eV on C, 2.21 eV on Al and 5.34 eV on Ti, in the growth for which the heat of solution is given. The vacancies' order may differ at other chemical potentials. No other form of a vacancy was sought, such as one in which another element's atom has moved in or two neighbours have bonded, and that can be much cheaper. A kind that takes over 0.3 eV more than the cheapest is rare, and its binding doesn't count.", "No site between the atoms was calculated. Each cell without a vacancy was relaxed again after the Bi had been pushed 0.3 Å off its place, so that no symmetry could hold it. That gained no more than 0.02 eV. The cells with a vacancy kept their starting symmetry. A lower form may still have been missed. Zero-point motion and the entropy of vibrations are left out."]}, "run_times": {"this_property": ["Choice of a supercell: 2 s on 16 vCPUs (Intel Xeon).", "r²SCAN single point, 4 runs: from 13 s (8 atoms, 2,160 k-points) to 5.7 min (95 atoms, 18 k-points, spin-polarised) on 4 vCPUs, summing to 6.4 min.", "r²SCAN single point, 17 runs: from 51 s (96 atoms, 18 k-points, spin-polarised) to 12 min (95 atoms, 180 k-points) on 16 vCPUs, summing to 64 min.", "r²SCAN relaxation in a fixed cell, 21 runs (18 k-points): from 35 s (96 atoms, 4 steps) to 4.7 min (96 atoms, 6 steps) on 16 vCPUs, summing to 40 min.", "Together these used 28 vCPU-hours.", "Its runs, timed or not, include those on the perfect crystal, but not any shared ones behind its elements' energies and its competing phases."]}}